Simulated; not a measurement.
{"formula": "BaIn2Ga4", "space_group": "Immm", "property": "relaxed structure and formation energy", "method": {"name": "r²SCAN", "program": "dft", "known_error": "On alloys and other crystals with few anions or none in our tests, it missed measured formation enthalpies by 0.05 eV per atom and volumes by 1.5% on average. Its competing phases and elements may have used any of our builds. Put on one zero, their energies agreed within 0.13 meV per atom in nine of ten, but about one magnetic run in fifty ended in another state."}, "notes": ["A learned potential took the relaxation's first steps, and DFT finished it. No distortion of lower symmetry was looked for, except any that an order of spins or orbitals brings, so the crystal may be unstable against one.", "The hull is built from a list of measured and predicted phases of these elements, in the same method. Most of those were relaxed by a learned potential and then loosely by DFT, which in a few left the potential's cell as it was.", "The states at the Fermi level are averaged over about 0.1 eV.", "A label such as Ga1 counts that element's sites, in the structure's order.", "The formation energy is relative to bcc Ba, tetragonal In and α-Ga.", "Our list of phases has no other structure of this formula, so none was compared."], "values": {"formation_energy_eV_per_atom": -0.325, "energy_above_hull_meV_per_atom": 41, "cohesive_energy_eV_per_atom": 2.92, "band_gap_eV": 0.0, "states_at_fermi_level_per_eV_per_atom": 0.37, "unenhanced_sommerfeld_coefficient_mJ_per_K2_per_mol_of_atoms": 0.88, "density_g_per_cm3": 6.3, "volume_Å3_per_atom": 24.33, "magnetic_order": "none", "dimensions_of_bonding": 3, "is_polar": false, "nearest_neighbours_Å": {"Ga–Ga": 2.58, "In–Ga": 2.65, "Ba–Ga": 3.47}, "neighbours": {"Ba": "12 Ga (8 at 3.47 and 4 at 3.52 Å) and 4 In at 3.70 Å", "In": "7 Ga (1 at 2.65, 2 at 2.86 and 4 at 3.23 Å) and 2 Ba at 3.70 Å", "Ga1": "3 Ga (2 at 2.58 and 1 at 2.62 Å), 2 In at 2.86 Å and 4 Ba at 3.47 Å", "Ga2": "2 Ga at 2.58 Å, 5 In (1 at 2.65 and 4 at 3.23 Å) and 2 Ba at 3.52 Å"}, "shortest_distances_of_other_pairs_Å": {"In–In": 3.97}, "lowest_mixture_of_other_formulas": [{"formula": "BaGa4", "space_group": "I4/mmm", "share_of_atoms": 0.51, "formation_energy_eV_per_atom": -0.509, "structure_is_from": "the Materials Project"}, {"formula": "BaIn7", "space_group": "P4/mmm", "share_of_atoms": 0.327, "formation_energy_eV_per_atom": -0.326, "structure_is_by_analogy": true}, {"formula": "Ga", "share_of_atoms": 0.163}], "energy_above_that_mixture_meV_per_atom": 41}, "structure": {"cell": {"a": 4.427, "b": 4.662, "c": 16.507}, "sites": [["Ba", "2a", 0, 0, 0], ["In", "4j", 0.5, 0, 0.1793], ["Ga", "4i", 0, 0, 0.4207], ["Ga", "4j", 0.5, 0, 0.3399]], "relaxed_in": "r²SCAN", "before_relaxation": {"source": "a calculated one from the Alexandria database", "space_group": "Immm", "cell": {"a": 4.462, "b": 4.705, "c": 16.761}, "sites": [["Ba", "2a", 0, 0, 0], ["In", "4j", 0.5, 0, 0.1799], ["Ga", "4i", 0, 0, 0.4218], ["Ga", "4j", 0.5, 0, 0.3406]]}}, "notes_on_the_results": {"notes": ["No moments survive from a start with parallel spins."]}, "run_times": {"relaxation_and_ground_state": ["The learned potential PET-MAD, first guess at the structure, which DFT may not use (7 atoms): 10 s on 4 vCPUs (AMD EPYC).", "r²SCAN single point, 4 runs (7 atoms): from 8 s (240 k-points, light settings) to 17 s (512 k-points) on 4 vCPUs (AMD EPYC), summing to 45 s.", "r²SCAN relaxation (7 atoms, 243 k-points, 5 steps): 8 s on 16 vCPUs (AMD EPYC).", "r²SCAN single point with band energies (7 atoms, 243 k-points, bands at 215 k-points): 6 s on 16 vCPUs (AMD EPYC).", "Together these used 7.4 vCPU-minutes."]}}